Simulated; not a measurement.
{"formula": "Mg2AlVO6", "space_group": "R3", "property": "piezoelectric response", "method": {"name": "r²SCAN, from the Berry phases and stresses of strained cells, the Born charges and the vibrations at Γ, at 0 K", "program": "dft", "known_error": "In our tests of r²SCAN on three crystals like wurtzite, d₃₃ was 2 to 20% from the measured one, and a soft crystal's coefficients, or those whose electrons' and atoms' parts largely cancel, can be much further off."}, "notes": ["The coefficients are the independent ones of one domain, in Voigt's notation, with x along a and y in the plane of a and b. e is for a held strain, and d for a free crystal. Both change sign in the inverted crystal.", "The remaining notes are on the crystal's structure and ground state.", "In our tests on thirteen oxides of pentavalent V, the gap in r²SCAN was from 13% narrower than the measured one to 30% wider, and more often wider."], "structure": {"cell": {"a": 4.979, "c": 13.22}, "sites": [["Mg", "3a", 0, 0, 0], ["Mg", "3a", 0, 0, 0.4904], ["Al", "3a", 0, 0, 0.7127], ["V", "3a", 0, 0, 0.2098], ["O", "9b", 0.0509, 0.7027, 0.7738], ["O", "9b", 0.0534, 0.3372, 0.2735]], "relaxed_in": "r²SCAN", "starting_structure": "a calculated one from the Alexandria database"}, "values": {"largest_longitudinal_e_C_per_m2": 3.81, "largest_longitudinal_d_pC_per_N": 28.4, "largest_shear_d_pC_per_N": 54.1, "size_of_hydrostatic_d_pC_per_N": 14.2, "largest_longitudinal_g_mV_m_per_N": 96.3, "largest_thickness_coupling_k2_percent": 25.0, "largest_shear_thickness_coupling_k2_percent": 44.3, "largest_clamped_film_e31f_C_per_m2": 3.44, "largest_harvesting_figure_GPa": 44.9, "e_C_per_m2": {"e11": -0.46, "e14": 0.19, "e15": 2.31, "e22": 1.09, "e31": 1.67, "e33": 3.32}, "d_pC_per_N": {"d11": -4.0, "d14": 5.2, "d15": 46.9, "d22": 12.9, "d31": 1.8, "d33": 10.6}, "elastic_constants_GPa": {"C11": 340, "C12": 127, "C13": 78.1, "C33": 287, "C44": 69.6, "C14": 35.9, "C15": 4.2}}, "ground_state": {"method": "r²SCAN", "program": "dft", "energy_above_hull_meV_per_atom": 113, "magnetic_order": "none"}, "notes_on_the_results": {"notes": ["The longitudinal e is largest in size along (x, y, z) = (0.09, 0.70, 0.71), at +3.81 C/m². Of that, +0.14 comes from the electrons with the atoms held, and +3.67 from the atoms' shifts.", "A plate's most nearly longitudinal thickness vibration has a coupling k² of up to 25.0%, with the plate's normal along (x, y, z) = (0.05, 0.73, 0.68). Along it, the static permittivity with the cell held is 21.4, and the stiffness against stretching is 229 GPa. A shear thickness vibration's k² is up to 44.3%, with the normal along (x, y, z) = (0.59, 0.81, 0.00). Its motion is along (x, y, z) = (−0.48, 0.31, 0.82), with an e of 2.57 C/m² in size and a stiffness at zero field of 48.5 GPa. The static permittivity along that normal is 19.3.", "In a film that its substrate holds in the plane, the transverse coefficient e₃₁,f, which is the charge on its faces for a stretch in the plane, is up to 3.44 C/m² in size, with the film's normal along (x, y, z) = (0.08, 1.00, 0.00). With that normal, e₃₁,f is −3.44 C/m² for a stretch along (x, y, z) = (0.99, −0.08, 0.08), against −0.55 for one across that. Of the −3.44, −0.02 comes from the electrons with the atoms held, and −3.42 from the atoms' shifts. The harvesting figure e₃₁,f²/ε is up to 44.9 GPa, with the normal along (x, y, z) = (0.08, 1.00, 0.03), where the film's relative permittivity is 29.8.", "In size, the largest longitudinal d is 28.4 pC/N, along (x, y, z) = (0.09, 0.85, 0.52). The largest voltage coefficient g of a plate with electrodes on its faces, which is d over the free crystal's permittivity, both along its normal, is 96.3 mV m/N, along (x, y, z) = (0.08, 0.82, 0.56). The largest shear coefficient of any cut is 54.1 pC/N in size, with the field along (x, y, z) = (0.58, 0.81, 0.00), and the shear in a plane that contains the field. The hydrostatic coefficient, which is the polarisation that an equal pressure on all sides gives, is 14.2 pC/N in size. For a field along the polar axis, in whichever sense gives the larger result, the least of the three principal strain coefficients is 1.8 pC/N, so the crystal swells in every direction."]}, "run_times": {"this_property": ["r²SCAN DFPT Γ-point phonons, permittivity and Born charges with their ground state (10 atoms, 196 k-points, further k-points of its own for the field's response): 24 s on 16 vCPUs (Intel Xeon).", "r²SCAN single point with Berry-phase polarisation, 5 runs (10 atoms, 5×5×5 k-mesh): 5 to 7 s each on 4 vCPUs (AMD EPYC), summing to 30 s.", "Together these used 8.4 vCPU-minutes."]}}